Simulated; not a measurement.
{"formula": "NaTbSi2O6", "space_group": "P2_1/c", "property": "band gap under pressure", "method": {"name": "r²SCAN, from cells of slightly less and more volume with the shape and atoms relaxed, at 0 K", "program": "our DFT code", "known_error": "In our tests of r²SCAN on nine mostly stiff crystals without moments, the gap's dE/d ln V was on average 1.0 eV from the measured one and its dE/dP 7 meV per GPa, though a soft crystal's error per GPa can be many times that; none of those tests used our PAW files with 4f in the core."}, "notes": ["With 4f held in the core, the band edges are those of the other electrons, and the real crystal may have a 4f level between them.", "The remaining notes are on the crystal's structure and ground state.", "Tb is calculated as trivalent, with its 4f electrons held in the core, so their moment and levels are left out. Its PAW file is pslibrary's, regenerated with an added f projector that was set by agreement with VASP.", "Tb's filled 4f level can really lie above the anions' bands, and narrow the gap greatly.", "The gap in r²SCAN is usually too narrow, unless a real 4f level lies inside it."], "caution": "Some of these results are doubtful; see the notes after them.", "values": {"gap_slope_with_pressure_meV_per_GPa": 73.0, "gap_slope_with_log_volume_eV": -5.06, "least_direct_gap_slope_with_log_volume_eV": -5.01, "hydrostatic_bulk_modulus_GPa": 69.3}, "structure": {"cell": {"a": 5.42, "b": 13.767, "c": 7.614, "beta": 109.69}, "sites": [["Na", "4e", 0.1357, 0.2287, 0.0521], ["Tb", "4e", 0.0189, 0.5073, 0.7523], ["Si", "4e", 0.4187, 0.6374, 0.0669], ["Si", "4e", 0.4286, 0.6412, 0.6429], ["O", "4e", 0.2015, 0.5615, 0.0802], ["O", "4e", 0.2121, 0.5673, 0.5157], ["O", "4e", 0.268, 0.136, 0.8337], ["O", "4e", 0.2856, 0.1239, 0.3027], ["O", "4e", 0.3147, 0.7482, 0.0813], ["O", "4e", 0.3868, 0.6229, 0.8451]], "relaxed_in": "r²SCAN", "starting_structure": "a calculated one from the Materials Project"}, "ground_state": {"method": "r²SCAN", "program": "our DFT code", "energy_above_hull_meV_per_atom": 0, "band_gap_eV": 5.42, "magnetic_order_without_4f_moments": "none"}, "notes_on_the_results": {"notes": ["With 2% less and more volume (steps of 0.02 in ln V), and the shape and atoms relaxed, the pressure changes by +1.42 and −1.35 GPa, which is a bulk modulus of 69.3 GPa. Each 1% of volume changes a by 0.33%, b by 0.30% and c by 0.37%, and the angles too.", "The r²SCAN gap changes by +100 meV when squeezed and by −102 meV when stretched, so dE/d ln V is −5.06 eV and dE/dP is 73.0 meV per GPa.", "The least direct gap changes by +99 meV when squeezed and by −101 meV when stretched, so its dE/d ln V is −5.01 eV and its dE/dP is 72.3 meV per GPa.", "Its elastic constants didn't settle whether the structure is mechanically stable, and these results are for it with its symmetry kept."]}, "run_times": {"this_property": ["Our DFT code, r²SCAN relaxation in a fixed cell, 9 runs (40 atoms, 80 k-points): from 35 s (4 steps) to 2.7 min (6 steps) on 16 vCPUs, summing to 11 min.", "Our DFT code, r²SCAN single point with band energies, 3 runs (40 atoms, bands at 30 k-points): from 15 s (24 k-points) to 45 s (20 k-points) on 16 vCPUs, summing to 82 s.", "Together these used 3.2 vCPU-hours."]}}